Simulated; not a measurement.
{"formula": "GeSi3", "space_group": "P-4m2", "property": "point defect", "of": {"defect": "As on Ge's site"}, "method": {"name": "r²SCAN supercell at one k-point, searched from several starting structures in PBEsol, corrected for its size, and set against HSE06's band edges, with the energies of the states that are stable or nearly so from a larger supercell of 96 atoms", "program": "VASP 6.6.1, with our DFT code for the band edges and the permittivity, and pydefect 0.10.1 for the correction", "known_error": "Twenty donors' levels were 0.15 eV from measured ones on average, but the seven deeper than 0.1 eV were 0.4 off and the worst 1.4; formation energies were 0.5 eV off for Schottky and Frenkel pairs, nearly all in halides, and a like calculation of neutral oxygen vacancies was 0.8 eV off; those tests had no larger supercell."}, "notes": ["Charges from +1 to −1 were calculated, in a supercell of 48 atoms whose images lie 10.3 Å apart. There, at one mean-value k-point, away from Γ, VASP relaxed seven defect structures with PBEsol, and then, with r²SCAN, the best at each charge that the defect held. A relaxation stops, often at its first step in the second functional, once it is predicted to gain under 4 meV more in the first or 8 meV in the second, and that gain is counted. One that runs out of steps may have up to 50 meV left. The size correction (after Kumagai and Oba) uses a static permittivity of 12.3."], "caution": "Some of these results are doubtful; see the notes after them.", "structure": {"cell": {"a": 3.885, "c": 5.493}, "sites": [["Ge", "1a", 0, 0, 0], ["Si", "1c", 0.5, 0.5, 0.5], ["Si", "2g", 0, 0.5, 0.2549]], "relaxed_in": "r²SCAN", "starting_structure": "an ordered model of a disordered alloy, made by putting other elements into a structure from the Materials Project or the Crystallography Open Database and relaxing it with the learned potential PET-OMat"}, "values": {"host_band_gap_eV": 0.93, "stable_charges": [1, 0], "transition_levels": [{"charges": "+1/0", "above_valence_band_eV": 0.89, "below_conduction_band_eV": 0.04, "kind": "probably a shallow donor"}], "formation_energy_with_fermi_level_at_valence_band_top_eV": {"+1": -0.13, "0": 0.76}, "formation_energy_with_fermi_level_in_mid_gap_eV": 0.33, "growth_for_these_energies": {"favours_the_defect": "most", "chemical_potentials_from_elements_at_0_K_eV": {"As": -0.25, "Ge": 0.0}, "in_equilibrium_with": ["the phases into which the crystal would decompose, in its place", "elemental Si", "solid SiAs (structure by analogy)"]}, "unpaired_electrons": {"+1": 0, "0": 1}}, "ground_state": {"method": "r²SCAN", "program": "our DFT code", "energy_above_hull_meV_per_atom": 8, "magnetic_order": "none"}, "notes_on_the_results": {"notes": ["Aligned by the mean electrostatic potential, HSE06's valence-band top lies 0.23 eV below r²SCAN's, and its conduction-band bottom 0.12 eV above r²SCAN's, whose gap is 0.57 eV with the supercell's settings. Unless it is said below, a deep level stays put while those edges move, so its depth changes by that edge's shift.", "With r²SCAN, VASP also relaxed the states that are stable or nearly so in a larger supercell, of 96 atoms whose images lie 13.5 Å apart, and corrected them likewise. That changed their energies by +0.01 eV at +1 and −0.26 eV at 0. The results include those changes, while the structures and any other state's energy are the first cell's. Counting from the valence-band top, the first cell alone gave (+1/0) shallow, about 0.03 eV from the conduction-band bottom by a hydrogen-like model.", "At a charge of 0 the electron has a wide orbital made of the band's own states, so that electron's energy is counted from the conduction-band bottom, and moves with it from r²SCAN to HSE06.", "At a charge of +1, it has 4 Si at 2.42 Å, where Ge had 4 Si at 2.39 Å. At a charge of 0, with one unpaired electron and 39% of the atoms' spin on four Si and one As, it has 4 Si at 2.44 Å, where Ge had 4 Si at 2.39 Å.", "These energies put the crystal 8 meV per atom above its competing phases of other formulas, which is within the functional's error, so it is taken as level with them, which narrows the chemical potentials' range or fixes them.", "With the Fermi level at the valence-band top, the formation energy is 2.45 eV at a charge of −1. By these runs that charge is never stable, and in a larger cell the defect may not keep it.", "With the Fermi level less than 0.13 eV above the valence-band top its energy is below zero, so it would form until it had pushed the Fermi level back.", "The level (+1/0) is probably shallow, since nearly all of its depth is the correction for the cell's size. Only the nearest neighbours are listed, so longer bonds may be left out.", "The remaining notes are on the crystal's structure and ground state.", "At its size, the gap in r²SCAN is typically 20 to 40% too narrow, by our tests, and can be under half the real one."]}, "run_times": {"this_property": ["Our DFT code, r²SCAN single point (4 atoms, 108 k-points): 3 s on 4 vCPUs (AMD EPYC).", "Our DFT code, HSE06 single point with band energies (4 atoms, 245 k-points, bands at 4 k-points): 32 s on 16 vCPUs (AMD EPYC).", "Our DFT code, r²SCAN single point with band energies (4 atoms, 216 k-points, bands at 4 k-points): 5 s on 4 vCPUs (AMD EPYC).", "Our DFT code, r²SCAN DFPT Γ-point phonons, permittivity and Born charges with their ground state (4 atoms, 256 k-points, 1,372-point k-mesh for the density and further k-points of its own for the field's response): 28 s on 4 vCPUs (AMD EPYC).", "pydefect, finite-size charge corrections, 8 runs: 2 to 3 s each on 4 vCPUs (AMD EPYC), summing to 17 s.", "Its runs, timed or not, include those on the perfect crystal, and any on an element, but not those behind its hull of competing phases."]}}